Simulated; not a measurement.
{"formula": "Sr2NiRuIn4", "space_group": "Amm2", "property": "optical response and colour of a metal", "method": {"name": "r²SCAN", "program": "dft", "known_error": "In our tests on 21 metals, its reflectance near 633 nm missed the measured one by 4 percentage points in the median, but by 19 to 28 in copper, TiN and AuAl₂, and in an earlier test by 38 in VN."}, "notes": ["The spectrum is that of independent particles, without local fields or spin–orbit coupling. The free electrons' damping isn't calculated, but taken as 0.1 eV. The transitions between bands are smeared by 0.1 eV, and their lifetimes, which would smooth peaks and dips, are left out.", "A reflectance is a flat surface's at normal incidence, and the colour is that of its mirror reflection in daylight. They and ε are means over polarisations. The film is free-standing and has that mean ε, and the sunlight is AM1.5G. The sphere is far smaller than the wavelength, and a value for a range is a mean over photon energy. The dip is the lowest clear local minimum from 390 to 750 nm, and its place is only rough.", "The lowest plasmon is taken as the first energy at which ε₁ rises through zero with an ε₂ under 2, or under 5 if that zero is sharp. The strongest peak of energy loss can lie far higher. Over 8 eV ε₁ often grazes zero, so the plasmon can be many eV wide, and another zero could have counted. Its energy hasn't been tested against measurement."], "values": {"unscreened_plasma_energy_of_free_electrons_eV": 3.77, "least_unscreened_plasma_energy_over_polarisations_eV": 2.56, "polarisation_of_plasmon_and_onset": "along b", "lowest_plasmon_eV": 11.7, "interband_onset_eV": null, "reflectance_percent": {"450 nm": 46, "550 nm": 46, "633 nm": 55, "650 nm": 56}, "permittivity_at_633_nm": {"ε1": -2.1, "ε2": 13}, "dip_in_reflectance": {"wavelength_nm": 500, "reflectance_percent": 43}, "interband_ε2": {"0.5 eV": 68, "0.75 eV": 39, "1 eV": 33, "1.25 eV": 22, "1.5 eV": 17, "2 eV": 13, "3 eV": 11, "5 eV": 5.7}, "plasmonic_quality_−ε1/ε2_at_633_nm": 0.16, "colour_CIELAB": {"L*": 75, "a*": 7, "b*": 3, "C*": 8}, "sunlight_absorbed_by_an_opaque_piece_percent": 42, "daylight_through_a_10_nm_film_percent": 36, "width_of_hyperbolic_range_eV": 0.0, "absorption_of_a_small_sphere_in_water_um2_per_um3": {"400 to 700 nm": 22, "700 to 1350 nm": 6.2}, "mean_interband_ε2_from_800_to_2500_nm": 33}, "structure": {"cell": {"a": 7.832, "b": 4.376, "c": 11.196}, "sites": [["Sr", "2a", 0, 0, 0], ["Sr", "2b", 0.5, 0, 0.1091], ["Ni", "2a", 0, 0, 0.2732], ["Ru", "2b", 0.5, 0, 0.834], ["In", "4c", 0.1904, 0, 0.7152], ["In", "4c", 0.301, 0, 0.3929]], "relaxed_in": "r²SCAN", "starting_structure": "a calculated one from the Open Quantum Materials Database"}, "ground_state": {"method": "r²SCAN", "program": "dft", "energy_above_hull_meV_per_atom": 129, "magnetic_order": "none"}, "notes_on_the_results": {"notes": ["The free electrons' plasma energy is 3.77 eV (3.8 along a, 4.7 along b and 2.6 along c). The plasmon is given for light polarised along b, where the crystal conducts best. With the transitions between bands, the lowest plasmon lies at 11.70 eV, where that polarisation's ε₁ rises through zero and ε₂, with the free electrons' part, is 0.58.", "For light polarised along b, the ε₂ of the transitions between bands is already over 1 at 0.3 eV, the lowest energy that is looked at, so no onset is given. A clear window, in which it stays under 1 just above the plasmon, is looked for only where the plasmon lies under 5 eV.", "At 633 nm, by axis, ε is −4.3 + 8.1i along a, −7.4 + 11i along b and 5.3 + 21i along c. Depending on the polarisation, it reflects 53% along a, 61% along b and 51% along c, a contrast of 11 points by the unrounded values.", "The absorption of a small sphere of it in water has no strong, clear peak between 0.5 and 5 eV, but rises to 84 μm² per μm³ by 5 eV. The sphere's plasmon needs ε₁ near −3.5 and a small ε₂.", "From 2.24 eV to 3.20 eV, ε₁ is negative for one polarisation and positive for another, and that is the widest of several such stretches. But to count as hyperbolic it has to be larger in size than ε₂ in both, and no such range is 0.05 eV wide. Within that stretch it comes nearest at 2.32 eV, where ε is 1.9 + 6.6i along a, −2.6 + 9.1i along b and −3.1 + 16i along c."]}, "run_times": {"this_property": ["r²SCAN single point with independent-particle optics (8 atoms, 320 k-points, 80-point k-mesh for the optics, 129 bands, k·p interpolation between the k-points): 94 s on 4 vCPUs (AMD EPYC)."]}}